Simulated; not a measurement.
{"formula": "YMg4Zn2", "space_group": "P4_2/mnm", "property": "plasma frequency and Fermi velocity", "method": {"name": "r²SCAN", "program": "The DFT code and BoltzTraP2 26.3.1", "known_error": "In our tests on 28 metals, its plasma frequencies missed the measured ones by 13% in the median and were mostly too high, most of all in the magnets Fe and FeSn, at 1.7 and 2.6 times the measured."}, "notes": ["BoltzTraP2 interpolated the bands from 1170 irreducible k-points. The sums over the Fermi surface are at 300 K, without spin–orbit coupling. The plasma frequency is Drude's, unscreened. All electrons are taken to have one mean free path λ, which isn't calculated. Correlations that make electrons heavier are left out."], "caution": "The crystal's structure or ground state is in some doubt; see the notes after the results.", "structure": {"cell": {"a": 8.189, "c": 4.425}, "sites": [["Y", "2a", 0, 0, 0], ["Mg", "8i", 0.1608, 0.5937, 0], ["Zn", "4f", 0.2895, 0.2895, 0]], "relaxed_in": "r²SCAN", "starting_structure": "a calculated one from the Alexandria database"}, "values": {"plasma_frequency_eV": 3.8, "rms_fermi_velocity_1e5_m_per_s": 5.4, "resistivity_times_mean_free_path_1e-16_ohm_m2": 20.2, "lowest_plasma_frequency_eV": 3.5, "highest_plasma_frequency_eV": 4.33, "resistivity_times_mean_free_path_along_best_axis_1e-16_ohm_m2": 17.1, "resistivity_times_mean_free_path_along_worst_axis_1e-16_ohm_m2": 22.3}, "ground_state": {"method": "r²SCAN", "program": "dft", "energy_above_hull_meV_per_atom": 59, "magnetic_order": "none"}, "notes_on_the_results": {"notes": ["The plasma frequency is 3.50 eV in the ab plane and 4.33 along c, with a root mean square of 3.80. On their own k-mesh, these sums have 0.40 states per eV and atom at the Fermi level.", "The resistivity times λ is 22.3 × 10⁻¹⁶ Ω m² in the ab plane and 17.1 along c, with a harmonic mean of 20.2.", "The remaining notes are on the crystal's structure and ground state.", "Started from a learned potential's guess instead, DFT relaxes the crystal into another form, with space group P4_2/mnm and 21.42 Å³ per atom, which is 19 meV per atom lower, and which the energy above the hull doesn't count."]}, "run_times": {"this_property": ["r²SCAN single point with band energies, 9 runs (14 atoms, 160 k-points): from 9 s (bands at 320 k-points) to 54 s (bands at 1,170 k-points) on 16 vCPUs, summing to 2.8 min.", "BoltzTraP2, band interpolation and Boltzmann transport, 5 runs (14 atoms): from 3 s (10 bands, 36 irreducible k-points) to 12 s (11 bands, 1,170 irreducible k-points) on 4 vCPUs (AMD EPYC), summing to 28 s.", "Together these used 46 vCPU-minutes."]}}